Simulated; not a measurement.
{"material": "amorphous Ge₃₂S₃₈Te₁₈Se₁₂", "nominal_atomic_percent": {"Ge": 32.0, "S": 38.0, "Se": 12.0, "Te": 18.0}, "how_its_cells_were_made": "A learned potential (a NEP) cooled 6 melts of about 100 atoms (starting temperature 1200 K) at 0.7 K/ps, under 0.3 GPa, and another, PET-MAD, annealed them. VASP, in r²SCAN+rVV10 without spin, then relaxed each glass's atoms and volume at 0 K. The melts were cooled under a load, which was chosen to bring six trial glasses near their measured densities. So fast a quench leaves more disorder than a real glass has, and the composition may really crystallise or unmix.", "cells": 6, "density": {"method": "The volume that VASP's r²SCAN+rVV10 gave after the learned potential's quench.", "known_error": "It was about 4% under the measured density in 32 chalcogenide glasses and films.", "g_per_cm3": 3.73}, "thermal_conductivity": {"method": "Calculated by the harmonic theory of Allen and Feldman, in r²SCAN+rVV10 without spin, by our plane-wave PAW DFT code. That relaxed each cell's atoms again at its volume, to 0.003 eV/Å, and found its force constants by perturbation theory, at 300 eV and Γ. They were interpolated to 4×4×4 wavevectors, with the long-ranged forces of the Born charges. A mode's diffusivity sums its couplings to the others by the heat flux, and we gave that sum's delta function a Gaussian's standard deviation of 0.48 to 0.5 meV, which is four spacings of the lower half of the modes. The modes have Bose–Einstein statistics, and the structure is frozen at every temperature. Anharmonicity, the long free paths of sound waves, any electrons' heat and a film's interfaces are left out.", "known_error": "It usually reads low, and it failed its check on changes. For about 35 chalcogenide glasses and films at room temperature, it gave a median of about 0.75 of the measured value, and 0.6 to 1.15 for eight in ten. Most bulk selenides read about 0.7, as did Ge₂Sb₂Te₅, the best-measured film, while one laboratory's films and two Te-rich glasses mostly read high. It followed the changes among bulk Ge–Ga–Se glasses, but among like tellurides it did worse than assuming none. Other temperatures are unchecked, and many such glasses soften or crystallise below 600 K.", "numerical_tests": "In tests on about ten chalcogenide cells, another k-point moved the value at 300 K by up to 4%, and the recommended 500 eV by about 1% at most. Leaving out the Born charges' forces lowered it by 2 to 6%. VASP's force constants, with our own sum, gave 7% more in one cell. Twice the atoms moved GeSe₂'s by −1 ± 3%.", "at_300_k_w_per_m_k": 0.15, "its_standard_error_over_the_cells": 0.005, "by_cell_at_300_k_w_per_m_k": {"1": 0.153, "2": 0.147, "3": 0.137, "4": 0.158, "5": 0.138, "6": 0.166}, "thermal_diffusivity_at_300_k_mm2_per_s": 0.119, "by_temperature_w_per_m_k": {"100 K": 0.128, "150 K": 0.139, "200 K": 0.145, "250 K": 0.148, "300 K": 0.15, "400 K": 0.152, "500 K": 0.153, "600 K": 0.154}}, "minimum_thermal_conductivity": {"method": "Cahill and Pohl's formula, for comparison, with the speeds of sound from Voigt's averages of VASP's r²SCAN+rVV10 elastic constants. For those a learned potential proposed how the ions follow a strain.", "known_error": "It reads high. For about 35 chalcogenides, the value at 300 K was a median 1.3 times the measured one, and 1.1 to 2.1 for eight in ten. Such cells' Young's moduli average about 14% under the measured ones, so the speeds are probably a little low.", "longitudinal_and_transverse_speeds_km_per_s": [2.5, 1.41], "at_300_k_w_per_m_k": 0.3, "at_high_temperature_w_per_m_k": 0.31}, "thermodynamics": {"method": "Our harmonic sums over the same r²SCAN+rVV10 modes of our DFT code, at constant volume.", "known_error": "They weren't checked against measurements. They leave out anharmonicity, expansion, the glass transition and the configurational entropy.", "heat_capacity_j_per_g_k": {"100 K": 0.221, "150 K": 0.275, "200 K": 0.306, "250 K": 0.325, "300 K": 0.337, "400 K": 0.349, "500 K": 0.355, "600 K": 0.359}, "vibrational_entropy_at_300_k_j_per_k_and_mole_of_atoms": 36.3, "zero_point_energy_mev_per_atom": 34.4}, "vibrations": {"method": "Our sums over the same harmonic r²SCAN+rVV10 modes and Allen–Feldman diffusivities of our DFT code, with the cells pooled. A participation ratio is 1 where all atoms share a mode's energy equally.", "known_error": "They weren't checked against measurements. In four cells of various glasses, VASP's wavenumbers agreed within about 5 cm⁻¹ (root mean square). So small a cell describes the lowest band poorly, and overstates a localised mode's participation ratio.", "columns": ["per cent of the modes", "their mean diffusivity in mm²/s", "per cent of the conductivity at 300 K", "their mean participation ratio at Γ", "per cent of the infrared intensity at Γ, by the Born charges of every cell"], "by_wavenumber_per_cm": {"0 to 50": [12.6, 0.328, 37.7, 0.3, 0.6], "50 to 100": [20.6, 0.177, 33.2, 0.39, 2.4], "100 to 150": [17.1, 0.101, 15.4, 0.32, 6.4], "150 to 200": [11.7, 0.048, 4.8, 0.21, 5.8], "200 to 250": [7.1, 0.017, 1.0, 0.09, 7.9], "250 to 300": [6.6, 0.018, 0.9, 0.07, 10.4], "300 to 350": [6.7, 0.026, 1.3, 0.09, 21.4], "350 to 400": [12.6, 0.053, 4.7, 0.15, 37.5], "400 to 450": [5.0, 0.026, 0.8, 0.1, 7.7]}}, "dielectric_response": {"method": "Perturbation theory in r²SCAN+rVV10 by our DFT code, on one shifted k-point, with the ions' part from the harmonic modes at Γ. One soft mode can dominate that part in a cell, so these are medians over every cell.", "known_error": "These weren't checked against measurements, and defect levels in a quenched cell's gap can inflate them. In 99 chalcogenide cells the electronic constant was a median 6% above that of a method in VASP, and the static one 9%. In cells 1, 5 and 6, the program warned that the k-points may be too few for this response.", "electronic_dielectric_constant": 6.51, "static_dielectric_constant": 10.1, "mean_born_charges_e": {"Ge": 2.46, "S": -1.58, "Se": -1.22, "Te": -0.3}}, "run_times": ["r²SCAN+rVV10 relaxation, perturbation theory with a field and Allen–Feldman sums in our DFT code, 6 runs (100 atoms): 665 to 937 s each on 16 vCPUs (AMD EPYC)."]}